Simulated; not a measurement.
{"formula": "Ca3La2Mg4", "space_group": "P-3m1", "property": "magnetic ground state among collinear orders", "method": {"name": "r²SCAN", "program": "dft", "known_error": "On metals with no moment on V to Ni or in an f shell in our tests, it told rightly whether a magnet has a net moment or is an antiferromagnet in 4 of 7, gave moments to 7 of 18 that have no magnetic order, and made weak magnets' moments several times too large. Its competing phases and elements may have used any of our builds. Put on one zero, their energies agreed within 0.13 meV per atom in nine of ten, but about one magnetic run in fifty ended in another state."}, "notes": ["The moments are spins alone, and a site's is that within a sphere whose radius is about 0.4 of its atom's shortest bond.", "A label such as Ca2 counts that element's sites, in the structure's order.", "The polarisation is averaged over about 0.1 eV."], "caution": "Some of these results are doubtful; see the notes after them.", "values": {"magnetic_order": "ferromagnetic", "kind_of_order_is_decided_in_this_method": false, "net_moment_μB_per_formula_unit": 1.21, "magnetisation_T": 0.048, "site_moments_μB": {"Ca2": 0.09, "La": 0.12}, "spin_polarisation_at_fermi_level_percent": 7, "list_of_orders": [{"order": "parallel spins", "energy_meV_per_magnetic_atom": 0}, {"order": "no moments", "energy_meV_per_magnetic_atom": 12.5}]}, "structure": {"cell": {"a": 5.67, "c": 10.609}, "sites": [["Ca", "1a", 0, 0, 0], ["Ca", "2d", "1/3", "2/3", 0.4253], ["La", "2d", "1/3", "2/3", 0.7965], ["Mg", "2c", 0, 0, 0.3421], ["Mg", "2d", "1/3", "2/3", 0.1085]], "relaxed_in": "r²SCAN", "starting_structure": "a calculated one from the Alexandria database"}, "ground_state": {"method": "r²SCAN", "program": "dft", "energy_above_hull_meV_per_atom": 49}, "notes_on_the_results": {"notes": ["By their coarse meshes of k-points, the list's energies can be several meV off.", "The magnetic order is undecided, since a rougher run with opposed spins, which are slight within the atomic spheres, ended near or below parallel spins and wasn't followed up. The values are for the lowest of the other states. DFT often gives a metal weak moments that the real one lacks, so this one's may not be real.", "No state is clearly lower than this one, of those found from seven collinear starts. The list's distances and energies, per La, are from rougher runs with fewer k-points, on the structure relaxed from parallel spins. With the two compared states relaxed and with the full k-points, the best other state lies 9.4 meV per La higher. Most of the moment lies outside the spheres of the atoms that count as magnetic, so these energies aren't couplings between those atoms' spins. One rougher run, whose opposed spins are slight within the atomic spheres, ended 1.3 meV per La above parallel spins, and isn't counted among the other states. So parallel spins may lead by less or not at all."]}}